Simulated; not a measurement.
{"material": "amorphous La₆₈Si₂₃Hf₉ oxide", "family": "amorphous high-κ oxides", "design": {"base": "La", "second": "Si", "second_percent": 23, "third": "Hf", "third_percent": 9, "fourth": null, "fourth_percent": 0, "nitrogen": 0}, "nominal_atomic_percent": {"Hf": 3.38, "La": 25.56, "O": 62.41, "Si": 8.65}, "method": "One cell of this glass, which learned potentials quenched from the melt and DFT then relaxed. One cell's values scatter about the glass's. Springs kept the hot anions from pairing. So fast a quench leaves more disorder than a real glass has, and the composition may really crystallise or unmix. VASP then calculated the cells in r²SCAN+rVV10 at one k-point, without spin. A cell counts as relaxed if no force is over 0.15 eV/Å. A learned potential proposes how the ions follow a strain or a field, and directions in which it slides are pinned. That can leave one cell's modulus a fifth too high. The moduli are Voigt's averages, an upper bound. Neighbours are counted within 1.32 times the cation's usual distance to its three nearest anions, and their means are over the cations. The mean bond length averages each kind of bond's median. The formation energy is from the elements' crystals and molecules, whose runs had their own cutoff and k-meshes, with no correction. The electrons' responses are plain r²SCAN's. The spectrum is of independent electrons on a finer mesh, with the empty bands raised by HSE06's shift. Tauc's line is fitted where α is 30,000 to 200,000 per cm, and no gap is given where it ends well below the cells' lowest transitions. The index is at 633 nm, from ε∞ in a finite field, with that spectrum's dispersion.", "check_against_measurements": {"summary": "Against measurements on dense films and bulk glasses of oxides and oxynitrides, this method's mean error, and its root-mean-square error in a change, were: density 1% low and 5% (45 cases); Young's modulus 18% low and 21% (29 cases); index 1% high and 3% (34 cases); dielectric constant κ 3% low and 37% (76 cases); Tauc gap 13% low and 23% (31 cases, and 1 with no value). Over amorphous materials of all sorts, they were 1% high and 2% for 50 bond lengths, and 1% high and 13% for 53 coordination numbers. No formation energy or thermal conductivity was compared.", "properties": {"density": {"bar": "met", "least_change_taken_as_resolved": "12%"}, "Young's modulus": {"bar": "missed, with an error in a change of 21% (23% among films), against a bar of 11% and 64% for predicting no change", "least_change_taken_as_resolved": "26%"}, "refractive index": {"bar": "missed, with an error in a change of 4.1% among films, against a bar of 3.5% and 19% for predicting no change", "least_change_taken_as_resolved": "7%"}, "dielectric constant κ": {"bar": "missed, with an error in a change of 37% (45% among films), against a bar of 15% and 90% for predicting no change", "least_change_taken_as_resolved": "57%"}, "Tauc gap": {"bar": "missed, with an error in a change of 23%, against a bar of 9% and 39% for predicting no change", "least_change_taken_as_resolved": "26%"}, "mean bond length": {"bar": "missed, with an error in a change of 2.7% among films, against a bar of 2% and 22% for predicting no change", "least_change_taken_as_resolved": "4%"}, "mean coordination number": {"bar": "missed, with an error in a change of 13% (15% among films), against a bar of 10% and 69% for predicting no change", "least_change_taken_as_resolved": "17%"}}}, "known_limit": "In the comparison with measurements, five of nine films with much La or Zr had a calculated κ of 1.6 to 1.8 times the measured one, though two of LaLuO₃ had a third too little. So a rise in κ that comes from adding either may not be real.", "atoms_in_the_cell": {"Hf": 4, "La": 26, "O": 65, "Si": 9}, "density_g_per_cm3": 5.79, "youngs_modulus_gpa": 88.734, "mean_coordination": 6.103, "mean_bond_length_angstrom": 2.31, "formation_energy_ev_per_atom": -3.609, "static_dielectric_constant": 19.368, "refractive_index": 1.945, "tauc_gap_ev": 5.388, "bulk_modulus_gpa": 87.397, "shear_modulus_gpa": 33.339, "electronic_dielectric_constant": 3.686, "hse06_gap_between_levels_at_gamma_ev": 5.131, "failures": [], "structure_from_the_learned_potential": {"cubic_cell_side_angstrom": 11.732, "positions_angstrom": {"Hf": [[3.161, 6.073, 3.773], [8.978, 11.348, 0.871], [9.293, 9.136, 3.759], [3.494, 0.287, 4.813]], "La": [[0.835, 2.898, 10.116], [0.694, 11.468, 3.016], [6.615, 1.312, 10.426], [9.019, 1.343, 3.851], [9.146, 9.299, 9.888], [8.332, 5.851, 10.579], [3.771, 8.516, 6.984], [8.217, 3.277, 7.762], [6.708, 7.767, 1.938], [6.541, 11.33, 6.861], [3.364, 0.843, 8.118], [0.356, 7.399, 5.034], [7.735, 7.705, 6.795], [11.535, 1.697, 6.605], [8.865, 5.515, 3.859], [7.332, 3.461, 1.312], [11.528, 8.077, 1.348], [0.388, 6.496, 9.575], [0.839, 10.396, 10.536], [0.976, 3.304, 2.964], [4.457, 4.803, 10.026], [5.741, 9.403, 10.434], [3.173, 8.872, 1.721], [5.809, 2.776, 4.816], [5.65, 11.54, 2.185], [2.38, 4.501, 6.748]], "O": [[3.031, 2.51, 0.759], [10.107, 7.388, 3.067], [8.297, 1.028, 8.745], [10.536, 11.349, 9.604], [2.337, 1.497, 3.635], [8.129, 10.037, 2.355], [1.518, 11.658, 5.688], [1.66, 7.252, 2.962], [3.938, 1.925, 6.125], [0.328, 5.781, 7.131], [5.544, 0.208, 8.809], [4.479, 4.865, 5.076], [0.274, 3.823, 0.446], [11.223, 1.832, 4.323], [7.791, 7.851, 4.247], [4.057, 10.847, 6.467], [10.582, 4.621, 2.409], [10.574, 2.166, 8.965], [4.65, 0.473, 0.069], [9.998, 8.721, 5.793], [10.706, 6.13, 0.024], [6.836, 4.759, 6.274], [3.383, 10.681, 3.261], [2.105, 4.677, 9.507], [7.859, 3.354, 3.555], [8.478, 7.312, 8.852], [9.194, 1.209, 11.178], [7.629, 1.026, 1.764], [6.956, 3.883, 9.768], [10.318, 3.702, 6.477], [11.33, 9.544, 3.561], [9.678, 6.148, 6.107], [4.43, 7.162, 10.701], [9.319, 3.99, 0.109], [10.062, 5.094, 8.668], [7.559, 1.792, 6.095], [4.551, 5.049, 7.661], [5.983, 9.169, 7.954], [3.213, 4.41, 2.485], [4.503, 7.197, 2.84], [2.124, 0.866, 10.666], [5.547, 0.395, 4.456], [10.15, 9.791, 0.301], [5.162, 2.495, 2.446], [3.279, 9.504, 10.532], [7.639, 5.658, 1.826], [1.319, 9.054, 6.359], [5.083, 4.178, 0.522], [1.199, 10.071, 1.149], [7.472, 10.882, 11.128], [7.409, 7.871, 11.363], [8.628, 10.062, 7.523], [9.013, 10.929, 5.089], [1.535, 2.498, 7.775], [10.338, 0.373, 2.136], [2.537, 7.541, 8.86], [2.725, 6.885, 5.587], [11.344, 8.576, 9.748], [1.568, 10.962, 8.226], [5.308, 9.478, 1.124], [1.812, 7.538, 11.416], [11.107, 10.926, 6.792], [4.13, 2.352, 10.072], [1.48, 4.793, 4.57], [5.521, 7.062, 6.216]], "Si": [[3.017, 7.899, 10.37], [5.374, 5.477, 6.318], [1.013, 10.545, 6.777], [10.636, 4.642, 0.778], [4.138, 3.429, 1.607], [10.529, 5.201, 7.104], [9.726, 10.197, 6.367], [3.495, 1.469, 11.303], [9.683, 0.978, 9.646]]}}, "structure_relaxed_by_dft": {"cubic_cell_side_angstrom": 11.724, "positions_angstrom": {"Hf": [[3.15, 6.069, 3.764], [8.978, 11.354, 0.874], [9.292, 9.133, 3.759], [3.498, 0.281, 4.806]], "La": [[0.849, 2.88, 10.084], [0.698, 11.443, 3.008], [6.613, 1.313, 10.429], [9.012, 1.345, 3.839], [9.136, 9.286, 9.901], [8.33, 5.843, 10.573], [3.77, 8.506, 6.995], [8.199, 3.28, 7.759], [6.695, 7.758, 1.953], [6.548, 11.337, 6.859], [3.362, 0.836, 8.104], [0.357, 7.387, 5.036], [7.74, 7.692, 6.791], [11.52, 1.707, 6.576], [8.868, 5.507, 3.863], [7.312, 3.468, 1.322], [11.511, 8.058, 1.333], [0.388, 6.479, 9.572], [0.852, 10.372, 10.528], [0.974, 3.301, 2.95], [4.472, 4.791, 9.999], [5.738, 9.391, 10.421], [3.171, 8.855, 1.717], [5.802, 2.778, 4.81], [5.669, 11.516, 2.181], [2.393, 4.51, 6.746]], "O": [[3.011, 2.498, 0.777], [10.096, 7.386, 3.051], [8.289, 1.029, 8.737], [10.534, 11.331, 9.602], [2.329, 1.49, 3.633], [8.11, 10.079, 2.388], [1.529, 11.655, 5.695], [1.653, 7.254, 2.967], [3.956, 1.923, 6.122], [0.326, 5.765, 7.13], [5.546, 0.235, 8.799], [4.49, 4.873, 5.051], [0.266, 3.768, 0.434], [11.221, 1.831, 4.312], [7.792, 7.848, 4.234], [4.064, 10.834, 6.459], [10.585, 4.62, 2.408], [10.575, 2.163, 8.944], [4.653, 0.483, 0.082], [9.981, 8.721, 5.785], [10.717, 6.099, 0.016], [6.856, 4.794, 6.27], [3.383, 10.661, 3.263], [2.101, 4.676, 9.48], [7.858, 3.357, 3.56], [8.496, 7.308, 8.842], [9.194, 1.209, 11.168], [7.619, 1.048, 1.742], [6.928, 3.898, 9.767], [10.279, 3.702, 6.449], [11.317, 9.538, 3.567], [9.681, 6.161, 6.098], [4.44, 7.135, 10.659], [9.293, 3.977, 0.119], [10.042, 5.074, 8.661], [7.533, 1.793, 6.103], [4.558, 5.104, 7.641], [5.97, 9.148, 7.983], [3.197, 4.423, 2.475], [4.498, 7.184, 2.834], [2.103, 0.842, 10.68], [5.552, 0.392, 4.442], [10.124, 9.775, 0.339], [5.151, 2.512, 2.462], [3.292, 9.489, 10.515], [7.628, 5.657, 1.845], [1.309, 9.047, 6.353], [5.071, 4.169, 0.511], [1.204, 10.068, 1.138], [7.468, 10.878, 11.136], [7.418, 7.86, 11.358], [8.609, 10.051, 7.533], [8.995, 10.94, 5.099], [1.536, 2.496, 7.738], [10.35, 0.406, 2.113], [2.507, 7.543, 8.849], [2.726, 6.878, 5.585], [11.318, 8.54, 9.822], [1.582, 10.939, 8.233], [5.306, 9.466, 1.126], [1.832, 7.513, 11.425], [11.096, 10.927, 6.799], [4.094, 2.351, 10.062], [1.473, 4.787, 4.571], [5.53, 7.096, 6.166]], "Si": [[3.02, 7.878, 10.357], [5.384, 5.508, 6.287], [1.011, 10.542, 6.78], [10.632, 4.611, 0.772], [4.121, 3.431, 1.605], [10.513, 5.192, 7.096], [9.709, 10.196, 6.374], [3.477, 1.463, 11.303], [9.683, 0.973, 9.632]]}}, "run_times": ["melt and quench on the learned potential PET-MAD-S 1.6 (with VASP's single points, to correct its pressure), 6 runs (101 to 104 atoms): 8,299 to 14,645 s each on 4 vCPUs (AMD EPYC).", "r²SCAN+rVV10 relaxation in VASP, 6 runs (101 to 104 atoms): 534 to 1,009 s each on 16 vCPUs (AMD EPYC, Intel Xeon).", "r²SCAN response to a field in VASP, 4 runs (101 to 104 atoms): 2,601 to 4,537 s each on 16 vCPUs (AMD EPYC, Intel Xeon).", "r²SCAN+rVV10 force constants in VASP, 4 runs (101 to 104 atoms): 796 to 1,649 s each on 16 vCPUs (AMD EPYC, Intel Xeon).", "r²SCAN+rVV10 elastic constants in VASP, 6 runs (101 to 104 atoms): 1,631 to 5,226 s each on 16 vCPUs (AMD EPYC, Intel Xeon).", "HSE06 levels in VASP, 4 runs (101 to 104 atoms): 512 to 607 s each on 16 vCPUs (AMD EPYC).", "r²SCAN optical spectrum in VASP, 4 runs (101 to 104 atoms): 1,345 to 1,771 s each on 16 vCPUs (AMD EPYC)."]}